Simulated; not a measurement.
{"formula": "K4CuAuSb2", "space_group": "C2/m", "property": "effective masses", "method": {"name": "r²SCAN+rVV10 without spin–orbit coupling or phonons, as the bare bands' conductivity masses, averaged over each edge's carriers at 300 K", "program": "The DFT code and BoltzTraP2 26.3.1", "known_error": "In our tests against HSE06 with spin–orbit coupling, r²SCAN's mean masses were 8% off for the electrons of 12 semiconductors and 13% off for the holes of nine, which were mostly too light."}, "notes": ["A carrier's mass is the harmonic mean over directions.", "The distance to the next band is the least at one k-point, among the states within 0.1 eV of the edge.", "Spin–orbit coupling on its heavy atoms can change the masses markedly.", "Coordinates of k are in the reciprocal axes of the conventional cell.", "The remaining notes are on the crystal's structure and ground state.", "The gap in r²SCAN+rVV10 is typically 20 to 30% too narrow, by our tests."], "values": {"electron_mass_mₑ": 0.4, "electron_masses_by_direction_mₑ": {"at 2° from c": 0.2, "along b": 0.75, "at 2° from the normal to the bc plane": 0.88}, "electron_density_of_states_mass_mₑ": 0.49, "effective_density_of_conduction_states_at_300_K_per_cm3": 8.6e+18, "conduction_bottom_at": "Γ", "distance_to_the_next_conduction_band_eV": 0.33, "hole_mass_mₑ": 1.8, "hole_masses_by_direction_mₑ": {"at 6° from c": 1.6, "at 6° from the normal to the bc plane": 1.9, "along b": 2.1}, "hole_density_of_states_mass_mₑ": 1.7, "effective_density_of_valence_states_at_300_K_per_cm3": 5.4e+19, "valence_top_at": "zone-boundary point k = (0, 1, 0)", "distance_to_the_next_valence_band_eV": 0.42}, "structure": {"cell": {"a": 7.911, "b": 10.411, "c": 6.234, "beta": 91.29}, "sites": [["K", "8j", 0.1585, 0.3302, 0.2548], ["Cu", "2a", 0, 0, 0], ["Au", "2c", 0, 0, 0.5], ["Sb", "4i", 0.2595, 0, 0.2363]], "relaxed_in": "r²SCAN+rVV10", "starting_structure": "a calculated one from the Open Quantum Materials Database"}, "ground_state": {"method": "r²SCAN+rVV10", "program": "dft", "energy_above_hull_meV_per_atom": 18, "magnetic_order": "none"}, "run_times": {"this_property": ["r²SCAN+rVV10 single point with band energies, 5 runs (8 atoms, 36 k-points): from 7 s (bands at 72 k-points) to 19 s (bands at 320 k-points) on 16 vCPUs, summing to 56 s.", "r²SCAN+rVV10 single point with band energies (8 atoms, 36 k-points, bands at 20 k-points): 9 s on 4 vCPUs (AMD EPYC).", "BoltzTraP2, band interpolation and Boltzmann transport (8 atoms, 6 bands, 610 irreducible k-points): 35 s on 4 vCPUs (AMD EPYC).", "Together these used 18 vCPU-minutes."]}}